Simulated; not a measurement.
{"formula": "Ti3VC4", "space_group": "Cmmm", "property": "surface energy and work function", "of": {"face": "(2 0 1)", "termination": "Ti3VC4, with Ti3VC4 at 2.14 Å beneath it as cut"}, "method": {"name": "r²SCAN on a slab", "program": "dft", "known_error": "In our r²SCAN tests, work functions were 0.2 eV too low on average and up to 0.7 (37 faces of 16 crystals), and five elements' mean surface energies within 21% of measurement; compounds' are untested."}, "notes": ["The surface stress is rough: in our test on one face of a metal, it went from 0.8 to 1.9 N/m with the mesh and the thickness.", "The cut breaks 24.6 Ti–Ti (3.02 to 3.03 Å), 16.4 Ti–C (2.14 to 2.17 Å), 16.4 Ti–V (3.02 to 3.03 Å), 5.5 V–C (2.11 Å) and 2.7 V–V (3.02 Å) bonds per nm², for the two new faces together.", "The slab is bare and stoichiometric. A learned potential (PET-OMat) chose its cut and starting positions, from which r²SCAN relaxed it. A reconstruction may have been missed, and no other thickness was tried."], "values": {"surface_energy_J_per_m2": 1.56, "work_function_eV": 4.15, "tensile_surface_stress_averaged_over_directions_N_per_m": 3.6, "outer_atoms_move_out_from_slab_middle_A": {"C": 0.02, "Ti": -0.08, "V": -0.19}}, "structure": {"cell": {"a": 6.057, "b": 8.547, "c": 3.025}, "sites": [["Ti", "2a", 0, 0, 0], ["Ti", "4f", 0.25, 0.25, 0.5], ["V", "2b", 0.5, 0, 0], ["C", "4h", 0.2564, 0, 0.5], ["C", "4i", 0, 0.2533, 0]], "relaxed_in": "r²SCAN", "starting_structure": "a calculated one from the Alexandria database", "slab": {"atoms": 40, "thickness_A": 10.7, "surface_cell": {"a": 6.05, "b": 6.05, "gamma": 89.9}}}, "ground_state": {"method": "r²SCAN", "program": "dft", "energy_above_hull_meV_per_atom": 14, "magnetic_order": "none"}, "run_times": {"this_property": ["The learned potential PET-OMat, first guess at the structure, which DFT may not use (8 atoms): 8 s on 4 vCPUs (Intel Xeon).", "The learned potential PET-OMat, screening and relaxations of candidate slabs, 3 runs (at most 112 atoms): from 28 s (1 face) to 1.9 min (13 faces) on 16 vCPUs, summing to 4.1 min.", "r²SCAN relaxation in a fixed cell, 2 runs (cell with vacuum, 5 steps): 1.7 min (40 atoms, 36 k-points) and 2.9 min (24 atoms, 72 k-points) on 4 vCPUs.", "r²SCAN single point, 4 runs: from 25 s (8 atoms, 2,511 k-points) to 61 s (40 atoms, 81 k-points, cell with vacuum) on 4 vCPUs, summing to 2.8 min.", "r²SCAN relaxation in a fixed cell (48 atoms, 42 k-points, cell with vacuum, 5 steps): 60 s on 16 vCPUs (AMD EPYC).", "r²SCAN single point, 2 runs: 20 s (16 atoms, 1,386 k-points) and 51 s (48 atoms, 99 k-points, cell with vacuum) on 16 vCPUs (AMD EPYC).", "Together these used 2.2 vCPU-hours.", "These runs were for 3 cuts of its faces together."]}}